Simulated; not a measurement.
{"formula": "LaNiSi", "space_group": "I4_1md", "property": "orbital make-up of the electronic states", "method": {"name": "r²SCAN, with Löwdin's projections of the states", "program": "our DFT code", "known_error": "In our tests on 61 crystals, our DFT code and VASP agreed within 0.05 eV on a centre and 1 point on a share nine times in ten, but another choice of orbitals often changes a share by 10 to 60% of itself, and typically moves a centre by 0.1 eV, or by 0.3 for an early metal's d and 0.7 for a metal's p."}, "notes": ["Our DFT code projects the states on free atoms' orbitals, made orthogonal by Löwdin's method, and our own script averages over energy, so counts and shares are approximate.", "A shell's centre is the mean energy of the middle 80% of its filled states, over all its element's atoms, and its marks are the means around their 10% and 90% points. Its count includes its share of the bonds, so a formally empty shell has one too.", "Energies are from the Fermi level, and states are counted down to −12 eV, or −17 for La 5d and Si 3p. A shell may have gaps between its marks, so its centre is a mean and needn't be a level. Weight in a distant band can pull a mark far out, and the centre too.", "Densities of states are of both spins, and are converged to about 5%, except beside narrow peaks and in dips. Those at the Fermi level are averaged over about 0.1 eV, so beside a steep edge they take in its tail.", "The rest of the states lies in shells that aren't named, such as most elements' outer s, or in no orbital, as between the atoms. Most metals' empty p shells aren't projected on, so their neighbours' counts and shares take in part of that weight.", "The d shell of La is wide enough to take in part of the neighbours' states, so its weight in the filled states and at the Fermi level can be too high.", "The f shell of La is empty in the free atom, so its count is mixed in from other states, and its weight in the filled states and at the Fermi level depends much on the projection.", "The remaining notes are on the crystal's structure and ground state.", "A real form can lie above another if it is made at high pressure or temperature. DFT can also misrank two forms, as r²SCAN puts rutile above anatase, and hcp Co above bcc."], "caution": "The crystal's structure or ground state is in some doubt; see the notes after the results.", "structure": {"cell": {"a": 4.193, "c": 13.943}, "sites": [["La", "4a", 0, 0, 0], ["Ni", "4a", 0, 0, 0.4097], ["Si", "4a", 0, 0, 0.5793]], "relaxed_in": "r²SCAN", "starting_structure": "a calculated one from the Materials Project"}, "values": {"filled_shells": {"La 5d": {"electrons_per_atom": 2.2, "centre_eV": -2.44, "lower_mark_eV": -6.9, "upper_mark_eV": -0.4}, "La 4f": {"electrons_per_atom": 0.2, "centre_eV": -1.56, "lower_mark_eV": -4.2, "upper_mark_eV": -0.3}, "Ni 3d": {"electrons_per_atom": 8.9, "centre_eV": -1.89, "lower_mark_eV": -2.9, "upper_mark_eV": -0.9}, "Si 3p": {"electrons_per_atom": 3.1, "centre_eV": -2.4, "lower_mark_eV": -5.4, "upper_mark_eV": -0.5}}, "states_at_the_fermi_level_per_eV_per_atom": 0.81, "mean_states_per_eV_per_atom_in_ranges_from_the_fermi_level": {"−1.5 to 0 eV": 0.89, "−0.3 to 0 eV": 0.66, "0 to 0.3 eV": 0.7, "0 to 1.5 eV": 0.64}, "shares_at_the_fermi_level_percent": {"La 5d": 31, "Si 3p": 30, "Ni 3d": 28, "La 4f": 4, "the rest": 7}, "states_at_the_fermi_level_per_eV_per_atom_of_its_element": {"La 5d": 0.75, "La 4f": 0.088, "Ni 3d": 0.68, "Si 3p": 0.74}}, "ground_state": {"method": "r²SCAN", "program": "our DFT code", "energy_above_hull_meV_per_atom": 26, "magnetic_order": "none"}, "notes_on_the_results": {"notes": ["Within 1.5 eV of the Fermi level the density of states, per eV and atom and averaged over about 0.1 eV, is highest (2.40) at the lower end of that range. Within 1.5 eV of the Fermi level it is lowest (0.29) at the upper end of that range.", "The remaining notes are on the crystal's structure and ground state.", "The crystal lies 26 meV per atom above another structure of this formula, one from Alexandria in space group P2_13."]}, "run_times": {"this_property": ["Our DFT code, r²SCAN single point with density of states (6 atoms, 9×9×9 k-mesh, 16×16×16 k-mesh for the density of states): 23 s on 16 vCPUs (AMD EPYC)."]}}